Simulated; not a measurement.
{"formula": "Sr8Sb5Te", "space_group": "I-4", "property": "Bader charges", "method": {"name": "r²SCAN+rVV10, with Bader's analysis of the density", "program": "our DFT code", "known_error": "In our tests on over 100 crystals, our DFT code's and VASP's mean charges of an element differed by 0.01 e in the median, and by about 0.3 e at most, in perchlorates, where our DFT code's match a calculation with all the electrons."}, "notes": ["A Bader charge is not an oxidation state: in a salt it's usually smaller, and in an alloy it also counts how the atoms share the space.", "Our own script averages the atoms' charges, and gives any maximum of the density on a bond between two like atoms of a non-metal or metalloid to those atoms.", "Electrons between the atoms, as in an electride, count as an atom's unless the density has a maximum there.", "The values leave out spin–orbit coupling."], "values": {"mean_charges_e": {"Sr": 1.38, "Sb": -1.91, "Te": -1.52}, "mean_basin_volumes_Å3": {"Sr": 21.4, "Sb": 53.8, "Te": 51.2}}, "structure": {"cell": {"a": 9.94, "c": 9.949}, "sites": [["Sr", "8g", 0.0721, 0.1752, 0.3019], ["Sr", "8g", 0.0741, 0.3212, 0.9431], ["Sb", "2a", 0, 0, 0], ["Sb", "8g", 0.1273, 0.2506, 0.6223], ["Te", "2c", 0, 0.5, 0.25]], "relaxed_in": "r²SCAN+rVV10", "starting_structure": "a calculated one from the Alexandria database"}, "ground_state": {"method": "r²SCAN+rVV10", "program": "our DFT code", "energy_above_hull_meV_per_atom": 0, "magnetic_order": "none"}, "notes_on_the_results": {"notes": ["The remaining notes are on the crystal's structure and ground state.", "The ground state's Fermi level lies about 0.4 eV below a gap of about 1.6 eV, with 1 hole between them for every 14 atoms.", "Spin–orbit coupling takes the ground state's density of states at the Fermi level from 0.53 to 0.40 per eV per atom."]}, "run_times": {"this_property": ["Our DFT code, r²SCAN+rVV10 single point with Bader charges (14 atoms, 192 k-points): 27 s on 16 vCPUs (AMD EPYC)."]}}